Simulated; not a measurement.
{"formula": "K2NaInSb2", "space_group": "Cmce", "property": "surface energy and band edges", "of": {"face": "(1 1 0)", "termination": "K, with Sb at 0.30 Å and Na at 0.44 Å beneath it as cut"}, "method": {"name": "r²SCAN+rVV10 on a slab, with HSE06 for the band edges that are marked so", "program": "dft", "known_error": "In our tests on ten faces, ionisation energies were on average 0.4 eV off in HSE06 and 0.8 in r²SCAN, and up to 1.1 and 1.7 too low (MgO), and seven faces' affinities 0.3 and 0.4 eV off on average, and up to 0.9 and 1.2; the surface energy is untested."}, "notes": ["The slab is bare and stoichiometric. A learned potential (PET-OMat) chose its cut and starting positions, from which r²SCAN+rVV10 relaxed it, with its middle held. A reconstruction may have been missed.", "The remaining notes are on the crystal's structure and ground state.", "Without spin–orbit coupling, a narrow gap in r²SCAN+rVV10 of a compound of Sb, Te, Hg or Tl can be too wide as well as too narrow.", "With spin–orbit coupling a gap in r²SCAN+rVV10 is usually too narrow, so it needn't be nearer the real one than the gap without."], "caution": "The crystal's structure or ground state is in some doubt; see the notes after the results.", "values": {"surface_energy_J_per_m2": 0.49, "ionisation_energy_eV": 3.78, "electron_affinity_eV": 2.7, "ionisation_energy_hse06_eV": 3.89, "electron_affinity_hse06_eV": 2.61, "gap_at_face_eV": 1.08, "tensile_surface_stress_averaged_over_directions_N_per_m": 0.1, "outer_atoms_move_out_from_slab_middle_A": {"K": -0.08}}, "structure": {"cell": {"a": 13.997, "b": 16.33, "c": 6.987}, "sites": [["K", "8e", 0.25, 0.1728, 0.25], ["K", "8f", 0, 0.173, 0.7201], ["Na", "8d", 0.3815, 0, 0], ["In", "8d", 0.1326, 0, 0], ["Sb", "8e", 0.25, 0.3941, 0.25], ["Sb", "8f", 0, 0.1058, 0.2059]], "relaxed_in": "r²SCAN+rVV10", "starting_structure": "a calculated one from the Materials Project", "slab": {"atoms": 48, "thickness_A": 21.3, "surface_cell": {"a": 6.99, "b": 10.75, "gamma": 90.0}}}, "ground_state": {"method": "r²SCAN+rVV10", "program": "dft", "energy_above_hull_meV_per_atom": 0, "magnetic_order": "none"}, "notes_on_the_results": {"notes": ["The cut breaks 8.0 K–Sb (3.61 to 3.68 Å), 2.7 In–Sb (2.91 Å) and 2.7 Na–Sb (3.16 Å) bonds per nm², besides 5.3 K–K (4.31 to 4.32 Å), 2.7 K–In (3.90 Å), 2.7 K–Na (3.62 Å) and 1.3 Na–Na (3.32 Å) contacts, for the two new faces together.", "The values leave out spin–orbit coupling, which takes the crystal's gap from 1.08 to 0.93 eV, and can move both band edges.", "Another cut of this face gives 0.49 J/m².", "The remaining notes are on the crystal's structure and ground state.", "The ground state's band edges weren't searched for again with spin–orbit coupling, so its gap with that may be too wide."]}, "run_times": {"this_property": ["The learned potential PET-OMat, first guess at the structure, which DFT may not use (24 atoms): 7 s on 4 vCPUs (Intel Xeon).", "The learned potential PET-OMat, screening and relaxations of candidate slabs, 3 runs (at most 128 atoms): from 49 s (1 face) to 5.4 min (13 faces) on 16 vCPUs (AMD EPYC), summing to 7.5 min.", "r²SCAN+rVV10 relaxation in a fixed cell (48 atoms, 6 k-points, cell with vacuum, 4 steps): 2.9 min on 4 vCPUs (Intel Xeon Platinum 8223CL).", "r²SCAN+rVV10 relaxation in a fixed cell, 9 runs (cell with vacuum): from 15 s (24 atoms, 6 k-points, 5 steps) to 93 s (96 atoms, 3 k-points, 6 steps) on 16 vCPUs, summing to 8.7 min.", "r²SCAN+rVV10 single point, 6 runs: from 19 s (24 atoms, 18 k-points) to 97 s (48 atoms, 6 k-points, cell with vacuum) on 4 vCPUs (Intel Xeon), summing to 3.7 min.", "r²SCAN+rVV10 single point, 13 runs: from 9 s (24 atoms, 6 k-points, cell with vacuum) to 52 s (48 atoms, 15 k-points, cell with vacuum) on 16 vCPUs, summing to 7.0 min.", "r²SCAN+rVV10 single point with band energies, 6 runs: from 9 s (24 atoms, 24 k-points, bands at 1 k-point) to 3.5 min (96 atoms, 3 k-points, bands at 10 k-points, cell with vacuum) on 16 vCPUs, summing to 11 min.", "r²SCAN+rVV10 single point with band energies (24 atoms, 12 k-points, bands at 1 k-point): 16 s on 4 vCPUs (Intel Xeon).", "HSE06 single point with band energies (24 atoms, 12 k-points, bands at 4 k-points): 35 s on 32 vCPUs (AMD EPYC).", "HSE06 single point, 5 runs (cell with vacuum): from 61 s (24 atoms, 6 k-points) to 5.1 min (72 atoms, 2 k-points) on 16 vCPUs, summing to 14 min.", "Together these used 13 vCPU-hours.", "These runs were for 5 cuts of its faces together."]}}